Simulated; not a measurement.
{"formula": "Sr2AuF6", "space_group": "Cmce", "property": "band gap and magnetic moments under pressure", "method": {"name": "r²SCAN, from cells of slightly less and more volume with the shape and atoms relaxed, at 0 K", "program": "dft", "known_error": "In our tests of r²SCAN on nine mostly stiff crystals without moments, the gap's dE/d ln V was on average 1.0 eV from the measured one and its dE/dP 7 meV per GPa, though a soft crystal's error per GPa can be many times that, and those tests say nothing of a magnet's slopes."}, "notes": ["The slopes leave out spin–orbit coupling, which can change them.", "The remaining notes are on the crystal's structure and ground state.", "With spin–orbit coupling a gap in r²SCAN is usually too narrow, so it needn't be nearer the real one than the gap without.", "r²SCAN can choose the wrong magnetic order, or give one to a crystal that really has none."], "caution": "Some of these results are doubtful; see the notes after them.", "values": {"gap_slope_with_pressure_meV_per_GPa": 3.1, "gap_slope_with_log_volume_eV": -0.21, "least_direct_gap_slope_with_log_volume_eV": -0.27, "log_moment_slope_with_log_volume": 0.05, "hydrostatic_bulk_modulus_GPa": 68.9}, "structure": {"cell": {"a": 17.126, "b": 5.802, "c": 5.798}, "sites": [["Sr", "8d", 0.3337, 0, 0], ["Au", "4a", 0, 0, 0], ["F", "8e", 0.25, 0.2428, 0.25], ["F", "16g", 0.0887, 0.1785, 0.821]], "relaxed_in": "r²SCAN", "starting_structure": "a guess, made by putting other elements into another crystal's structure, and relaxing or resizing it with learned potentials"}, "ground_state": {"method": "r²SCAN", "program": "dft", "energy_above_hull_meV_per_atom": 40, "band_gap_eV": 1.51, "band_gap_with_spin_orbit_eV": 1.37, "magnetic_order": "antiferromagnetic", "kind_of_order_is_decided_in_this_method": false}, "notes_on_the_results": {"notes": ["With 2% less and more volume (steps of 0.02 in ln V), and the shape and atoms relaxed, in the same magnetic order, the pressure changes by +1.45 and −1.30 GPa, which is a bulk modulus of 68.9 GPa. Each 1% of volume changes a by 0.25%, b by 0.38% and c by 0.37%.", "The r²SCAN gap changes by +4 meV when squeezed and by −5 meV when stretched, so dE/d ln V is −0.21 eV and dE/dP is 3.1 meV per GPa.", "The least direct gap changes by +5 meV when squeezed and by −6 meV when stretched, so its dE/d ln V is −0.27 eV and its dE/dP is 3.9 meV per GPa.", "The integral of the spin density's size, which is 0.13 μB per atom, changes by −0.10% when squeezed and by +0.10% when stretched, so d ln m/d ln V is 0.05.", "A slope of under 1 eV in the volume is within the method's error, so even its sign is unsure.", "The remaining notes are on the crystal's structure and ground state.", "The magnetic order is undecided, since the lowest states are too close to rank with confidence.", "Without a U, the gap in r²SCAN of a compound with moments on an open d shell can be several times too narrow."]}, "run_times": {"this_property": ["r²SCAN relaxation in a fixed cell, 6 runs (18 atoms, 160 k-points, spin-polarised): from 21 s (1 step) to 88 s (5 steps) on 16 vCPUs (AMD EPYC), summing to 3.9 min.", "r²SCAN single point with band energies, 3 runs (18 atoms, 160 k-points, bands at 72 k-points, spin-polarised): 27 to 41 s each on 16 vCPUs (AMD EPYC), summing to 95 s.", "Together these used 88 vCPU-minutes."]}}